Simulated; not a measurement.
{"formula": "ZrNi4Sn", "space_group": "F-43m", "property": "Mössbauer parameters", "of": {"nucleus": "119Sn"}, "method": {"name": "r²SCAN", "program": "dft", "known_error": "In our tests its isomer shifts missed 27 measured ones by 0.12 mm/s on average, and its splittings were typically a quarter off, and too large for tin(II)."}, "notes": ["The parameters are for atoms at rest. Velocities are for the γ ray of 23.87 keV.", "The hyperfine field rests on the calculated magnetic order, leaves out its orbital and dipolar parts, and isn't given as a value. At Sb in Pd₂MnSb it was 15% too large (Phys. Rev. C 13, OSTI 7362589).", "The isomer shift is against CaSnO₃ or SnO₂, from the density at the nucleus by a straight line that is fitted to the measured shifts of 27 sites. How well it ranks similar crystals hasn't been tested.", "The values leave out spin–orbit coupling."], "caution": "The crystal's structure or ground state is in some doubt; see the notes after the results.", "values": {"sites": {"Sn": {"isomer_shift_mm_per_s": 1.42, "quadrupole_splitting_mm_per_s": 0, "contact_hyperfine_field_T": null}}}, "structure": {"cell": {"a": 6.87}, "sites": [["Zr", "4a", 0, 0, 0], ["Ni", "16e", 0.6252, 0.6252, 0.6252], ["Sn", "4c", 0.25, 0.25, 0.25]], "relaxed_in": "r²SCAN", "starting_structure": "a calculated one from the Materials Project"}, "ground_state": {"method": "r²SCAN", "program": "dft", "energy_above_hull_meV_per_atom": 29, "magnetic_order": "ferromagnetic"}, "notes_on_the_results": {"notes": ["At Sn the calculation gives a contact hyperfine field of +4.4 T, counted as positive along the crystal's net spin moment.", "By Löwdin's projections, Sn's valence shell holds 1.38 s and 3.20 p electrons. These counts move charge from anions to cations, so they compare only between sites with like neighbours, and to about 0.03 electron. In a few test crystals an s electron was worth about +3.6 mm/s of shift, and a p electron −0.4.", "The remaining notes are on the crystal's structure and ground state.", "DFT often gives a metal weak moments that the real one lacks, so this one's may not be real."]}, "run_times": {"this_property": ["r²SCAN single point with electric field gradients (6 atoms, 17×17×17 k-mesh, spin-polarised): 33 s on 16 vCPUs (AMD EPYC).", "r²SCAN single point with electric field gradients (6 atoms, 13×13×13 k-mesh, spin-polarised): 72 s on 4 vCPUs (AMD EPYC).", "r²SCAN single point (6 atoms, 10×10×10 k-mesh, spin-polarised): 44 s on 4 vCPUs (AMD EPYC).", "Together these used 17 vCPU-minutes."]}}